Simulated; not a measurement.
{"formula": "C6H7NO5", "space_group": "P-1", "property": "effective masses", "method": {"name": "r²SCAN+rVV10 without spin–orbit coupling or phonons, as the bare bands' conductivity masses, averaged over each edge's carriers at 300 K", "program": "The DFT code and BoltzTraP2 26.3.1"}, "notes": ["A carrier's mass is the harmonic mean over directions.", "The distance to the next band is the least at one k-point, among the states within 0.1 eV of the edge.", "A density-of-states mass gives the effective density of states at 300 K, and can lie under the conductivity mass where a band isn't parabolic.", "Values are capped at 50 mₑ. A heavier mass is only rough, and the interpolation's noise can make it far too light.", "Coordinates of k are in the reciprocal axes of the conventional cell.", "The remaining notes are on the crystal's structure and ground state.", "In a crystal of molecules, the gap in r²SCAN+rVV10 was typically 35 to 45% narrower than by G₀W₀ in our tests."], "caution": "Some of these results are doubtful; see the notes after them.", "structure": {"cell": {"a": 8.052, "b": 9.777, "c": 10.156, "alpha": 115.16, "beta": 102.47, "gamma": 103.16}, "sites": [["C", "2i", 0.0524, 0.2254, 0.0265], ["C", "2i", 0.0582, 0.5627, 0.3586], ["C", "2i", 0.1157, 0.454, 0.7016], ["C", "2i", 0.1924, 0.348, 0.7434], ["C", "2i", 0.2114, 0.3726, 0.0722], ["C", "2i", 0.226, 0.6956, 0.4017], ["C", "2i", 0.2748, 0.8802, 0.0864], ["C", "2i", 0.2881, 0.2326, 0.4323], ["C", "2i", 0.3051, 0.8826, 0.7711], ["C", "2i", 0.3845, 0.0497, 0.8009], ["C", "2i", 0.4409, 0.8498, 0.1391], ["C", "2i", 0.4472, 0.196, 0.4979], ["H", "2i", 0.0515, 0.8101, 0.3288], ["H", "2i", 0.0254, 0.1416, 0.3466], ["H", "2i", 0.0608, 0.2104, 0.1284], ["H", "2i", 0.0643, 0.1174, 0.9395], ["H", "2i", 0.0798, 0.4661, 0.3781], ["H", "2i", 0.1154, 0.654, 0.0314], ["H", "2i", 0.2205, 0.5623, 0.7257], ["H", "2i", 0.2813, 0.096, 0.7694], ["H", "2i", 0.3832, 0.5785, 0.4632], ["H", "2i", 0.4172, 0.7301, 0.1261], ["H", "2i", 0.4311, 0.1829, 0.5967], ["H", "2i", 0.4414, 0.0777, 0.413], ["H", "2i", 0.4739, 0.4546, 0.1487], ["H", "2i", 0.4521, 0.1189, 0.1476], ["O", "2i", 0.0872, 0.2129, 0.7233], ["O", "2i", 0.1333, 0.1155, 0.3863], ["O", "2i", 0.1375, 0.8109, 0.7123], ["O", "2i", 0.1947, 0.4929, 0.0702], ["O", "2i", 0.2293, 0.8202, 0.3924], ["O", "2i", 0.2747, 0.0104, 0.0901], ["O", "2i", 0.3026, 0.3564, 0.4263], ["O", "2i", 0.36, 0.3879, 0.798], ["O", "2i", 0.3667, 0.3552, 0.1158], ["O", "2i", 0.4081, 0.8091, 0.8059], ["N", "2i", 0.1179, 0.7586, 0.0312], ["N", "2i", 0.3819, 0.6788, 0.4553]], "relaxed_in": "r²SCAN+rVV10", "starting_structure": "a measured one from the Crystallography Open Database"}, "values": {"electron_mass_mₑ": 11, "electron_masses_by_direction_mₑ": {"at 16° from a": 5.7, "at 15° from [101]": 11, "normal to the ac plane": "over 50"}, "electron_density_of_states_mass_mₑ": 8.1, "effective_density_of_conduction_states_at_300_K_per_cm3": 5.8e+20, "conduction_bottom_at": "zone-boundary point k = (0, 0.5, 0)", "distance_to_the_next_conduction_band_eV": 0.16, "hole_mass_mₑ": 10, "hole_masses_by_direction_mₑ": {"at 21° from [111]": 7.1, "at 17° from b": 9.4, "at 12° from [10−1]": 24}, "hole_density_of_states_mass_mₑ": 15, "effective_density_of_valence_states_at_300_K_per_cm3": 1.4e+21, "valence_top_at": "Γ", "distance_to_the_next_valence_band_eV": 0.0}, "ground_state": {"method": "r²SCAN+rVV10", "program": "dft", "energy_above_hull_meV_per_atom": 173, "magnetic_order": "none"}, "notes_on_the_results": {"notes": ["The conduction band comes within 0.02 eV of its bottom at Γ too.", "Electrons, whose edge lies at the zone-boundary point k = (0, 0.5, 0): 5.67 mₑ at 16° from a, 11.1 at 15° from [101] and 180 normal to the ac plane, with a harmonic mean of 11.0. Their band comes within 0.02 eV of that edge at Γ, where the gap counts as direct. Their density-of-states mass, with all bands and valleys, is 8.12 mₑ. At the edge's own wavevector, the next band lies 0.35 eV higher. Among the states within 0.1 eV of the edge, that vertical distance falls to about 0.16 eV.", "HSE06 puts the valence top at zone-boundary point k = (0.5, −0.5, 0.5), so the holes' masses may differ from these.", "The remaining notes are on the crystal's structure and ground state.", "Its volume ends 8% smaller than in the measured structure from which it began. The calculation leaves out thermal and zero-point expansion."], "on_the_method": {"known_error": "We have no test on crystals of molecules or on bands as narrow as its electrons' and holes', whose masses depend strongly on the functional, and whose real carriers often hop as small polarons."}}, "run_times": {"this_property": ["r²SCAN+rVV10 single point with band energies, 6 runs (76 atoms, 18 k-points): from 12 s (bands at 1 k-point) to 1.8 min (bands at 320 k-points) on 16 vCPUs, summing to 6.9 min.", "BoltzTraP2, band interpolation and Boltzmann transport (76 atoms, 16 bands, 565 irreducible k-points): 6 s on 4 vCPUs (AMD EPYC).", "Together these used 1.9 vCPU-hours."]}}